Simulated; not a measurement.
{"reaction": "[Ce(H₂O)₈]³⁺ + C₇H₃NO₄²⁻ ⇌ [Ce(C₇H₃NO₄)(H₂O)₆]⁺ + 2 H₂O", "what": "Binding of C₇H₃NO₄²⁻, to give Ce(III) with 1 × dipicolinate, at a net charge of +1", "ligand": {"name": "dipicolinate", "as_a_neutral_molecule": "C₇H₅NO₄", "SMILES_without_its_movable_protons,_and_with_its_donors_numbered": "[n:1]1c(C([O-:4])=[O:5])cccc1C([O-:2])=[O:3]"}, "about": "An equilibrium in water at 25 °C and infinite dilution, of the sort that decides what wet etches, cleans and polishes dissolve and keep in solution. A complex here has one central atom, and is given in its lowest form found, with whatever number of bound waters that has. Ions and ligands are crossed to fill series, so many of these species would really precipitate, polymerise or react further, or form too slowly to be seen, and none of that is considered.", "series": ["Binding of C₇H₃NO₄²⁻, to give M(III) with 1 × dipicolinate, at a net charge of +1", "Binding of L, with a charge of −2, to give Ce(III) with 1 × L, at a net charge of +1", "Binding of C₇H₃NO₄²⁻, to give Ce(III) with n × dipicolinate, at a net charge of +3 − 2n"], "method": {"solvent": "There are two models of the water, both inside a continuum. The fuller one gives each solute 12 explicit outer waters, beyond any that are bound to its centre. The other has no outer waters. The continuum has no hydrogen bonds, and hydrates small or highly charged ions too weakly, so without outer waters a reaction that neutralises charge is often too favourable by many powers of ten.", "structures": "The learned potential OrbMol-v2, with a cheap continuum and corrections from DFT, searched the number of bound waters, the donors, the protons' places, the shape and the conformation. The lowest forms were then relaxed in B3LYP-D4 by PySCF, in C-PCM water with SMD's radii, with def2-SVP on H to F, def2-TZVP on heavier atoms (less the main groups' f functions), and diffuse functions on N, chalcogens and halogens. They were ranked by their free energy in ωB97M-V, the main method, less 8 kJ/mol for each bound water, which is our estimate of its gain from outer waters. The lowest was given outer waters, as were any close second and any likely form with one or two more bound waters, which may last only among outer ones. The lowest of those was then taken, by that method and the potential's vibrations, or by DFT's own where those were in doubt. It's used in every method. The model with no outer waters uses the form from which that cluster was begun, which needn't be its own lowest. Except under its clusters, a species is described below as it is with no outer waters.", "outer_waters": "The learned potential searched about 250 arrangements of the outer waters on that form, and B3LYP-D4 relaxed the whole of the likeliest cluster in which the solute keeps its protons and ligands. Its vibrations are from one-sided differences of DFT's forces, less the potential's estimate of their anharmonic error. A solute X has the chemical potential of X(H₂O)₁₂, less that of (H₂O)₁₂ at a twelfth of the liquid's concentration. One minimum so stands for the liquid's many arrangements. Bound waters may come off as it relaxes, which leaves more than 12 outer ones, and those further ones are subtracted at water's own chemical potential. The solute's conformation isn't searched again among the waters, so it may keep an inner hydrogen bond that they would really open. A free ligand, or an ion with only water's ligands, usually has the mean of two or three independent searches. Any CCSD(T) value with outer waters is ωB97M-V's, plus what CCSD(T) changes in the reaction without them, in which each proton is for this counted as H₃O⁺ less H₂O. There is none if a species has another form among the waters.", "free_energies": "All methods share the terms for nuclear motion: a rigid rotor with B3LYP-D4's unscaled harmonic vibrations, from differences of its forces, with Grimme's free-rotor entropy for modes under about 100 cm⁻¹. Small imaginary wavenumbers, which waters' nearly free turns often give, count as real. The terms include the spin's multiplicity and the symmetry number, which for a complex and its clusters is that of its donors on the nearest ideal polyhedron, halved if it's chiral and its ligand isn't. A linear complex has the whole molecule's, if that is larger. Other forms, conformers and orbital degeneracy aren't counted. Solutes are at 1 mol/L, and water is the pure liquid.", "stand_ins": "So it searched again, with a closed-shell element standing in for the centre, for the forms and outer waters of [Ce(H₂O)₈]³⁺, and for the forms and outer waters of [Ce(C₇H₃NO₄)(H₂O)₆]⁺. DFT relaxed both results with the real element, and the second was taken if it was clearly lower or a new form.", "energies": "Final energies are single points by PySCF, in the def2-TZVPD basis with density fitting, in SMD's continuum of water at 25 °C, with SMD18's radii for Br and I and at least 2 Å for each metal. Elements past Kr have def2's scalar-relativistic core potentials, and there is no other relativity, no spin–orbit coupling and no counterpoise correction. The second continuum is C-PCM, with 1.2 times the van der Waals radii (1.32 Å for H, and at least 2.4 Å for metals) and no surface tensions. The values in a vacuum are on the same structures. There most ions with two or more negative charges don't bind their last electrons, which only the basis holds in. Ce has def2-TZVP, with no diffuse functions. Open shells are unrestricted. Several fillings of the centre's open shell were tried where its levels lie close. ", "water": "With outer waters, a water molecule's chemical potential is the step from (H₂O)₁₂ to (H₂O)₁₃, by the means of about 16 searches of each. Without them, it's that of one molecule in the continuum, at 55.34 mol/L.", "properties": "Charges, spins and Wiberg's bond orders are of ωB97M-V's orbitals in SMD, in intrinsic atomic orbitals that are built on the free atoms' Hartree–Fock orbitals. The frontier levels are that calculation's too, where the lowest empty one is often a diffuse state, and the dipole is about the centre of mass.", "tests": "Of 464 species that were searched again with twice the starts, 13 came out over 14 kJ/mol lower with outer waters, which is 2.5 powers of ten in a constant, and 13 as much higher. The largest fall was 25 kJ/mol. Of 925 searches of outer waters on ions that had several, 1 ended over 25 kJ/mol above their middle one, or the lower of two. Such a stray is left out, but wouldn't be noticed in a complex with a ligand, which nearly always has only one. In 189 reactions with no outer waters, ωB97M-V/def2-QZVPPD was 2.9 kJ/mol from the main method on average (4.2% of their free energies' mean size). In 189 reactions with no outer waters, ωB97M-V by Psi4 was 0.9 kJ/mol from the main method on average (1.3% of their free energies' mean size).", "runs": "The runs below include those on rival forms, whose warnings needn't apply to the forms that are used."}, "doubts": ["Some of these results are doubtful; see the notes after them."], "results": [{"model": "with 12 outer waters", "equation": "[Ce(H₂O)₈]³⁺ + C₇H₃NO₄²⁻ ⇌ [Ce(C₇H₃NO₄)(H₂O)₆]⁺ + 2 H₂O", "known_error": "Against 553 binding constants that were measured, or follow from measured constants, ωB97M-V's values with 12 outer waters were 2.5 powers of ten off on average (50% of their mean size), with a mean error of +1.8. The other methods' average misses were: PBE0-D3(BJ) 3.3, r²SCAN-D4 2.9, CCSD(T) 2.5 (on 131). Between like-charged cases that differ only in the ion or the ligand, the 2741 changes were off by 67% of their measured mean size, and 92% of the 1754 of a power of ten or more had the right sign. Within one oxidation state, the 2708 changes were off by 67% of their measured mean size, and 92% of the 1736 of a power of ten or more had the right sign. The check of ωB97M-V, whose marks were 2 powers of ten, 50% and 85%, was missed. For the 80 with a ligand that we class, like this one, as binding by three or more donors, the mean error was +6.2, with a standard deviation of 4.0. For the 22 with this case's charges, the mean error was +1.6, with a standard deviation of 1.7. For the 12 with this ion, the mean error was +1.8, with a standard deviation of 2.0. For the 3 with this ligand, the mean error was +4.0.", "scatter": "Independent searches of one solute's outer waters scatter by about 6 kJ/mol, which here is a standard deviation of about 1.4 in the value.", "log₁₀ K of binding": {"ωB97M-V": 13.9, "PBE0-D3(BJ)": 14.0, "r²SCAN-D4": 14.9}, "agreement": "The 3 methods agree in sign, and span 1.0, or 7% of ωB97M-V's value. They share the structures and the model of the water, whose errors aren't in that spread."}, {"model": "with no outer waters", "equation": "[Ce(H₂O)₈]³⁺ + C₇H₃NO₄²⁻ ⇌ [Ce(C₇H₃NO₄)(H₂O)₆]⁺ + 2 H₂O", "known_error": "Against 553 binding constants that were measured, or follow from measured constants, ωB97M-V's values with no outer waters were 9.3 powers of ten off on average (185% of their mean size), with a mean error of +9.3. The other methods' average misses were: PBE0-D3(BJ) 10.0, r²SCAN-D4 10.1, LC-ωPBE-D3(BJ) 10.4, CCSD(T) 9.1 (on 188). Between like-charged cases that differ only in the ion or the ligand, the 2741 changes were off by 121% of their measured mean size, and 93% of the 1754 of a power of ten or more had the right sign. Within one oxidation state, the 2708 changes were off by 120% of their measured mean size, and 93% of the 1736 of a power of ten or more had the right sign. The check of ωB97M-V, whose marks were 2 powers of ten, 50% and 85%, was missed. For the 80 with a ligand that we class, like this one, as binding by three or more donors, the mean error was +16.8, with a standard deviation of 9.9. For the 22 with this case's charges, the mean error was +14.4, with a standard deviation of 6.3. For the 12 with this ion, the mean error was +8.8, with a standard deviation of 4.4. For the 3 with this ligand, the mean error was +11.6.", "log₁₀ K of binding": {"ωB97M-V": 19.7, "PBE0-D3(BJ)": 19.5, "r²SCAN-D4": 20.7, "LC-ωPBE-D3(BJ)": 20.0}, "agreement": "The 4 methods agree in sign, and span 1.2, or 6% of ωB97M-V's value. They share the structures and the model of the water, whose errors aren't in that spread.", "in_another_continuum": {"ωB97M-V in C-PCM": 33.8}}], "free_energy's_parts_kJ_per_mol": {"ωB97M-V energy in a vacuum": -2205.2, "ωB97M-V SMD solvation": 2088.9, "B3LYP-D4 nuclear motion, with spin and symmetry": 3.5, "total with no outer waters": -112.7, "ωB97M-V change to the model with outer waters": 33.5, "total with 12 outer waters": -79.2}, "species": [{"species": "[Ce(H₂O)₈]³⁺", "spin": "doublet", "spins_tried": ["doublet"], "ωB97M-V_⟨S²⟩": 0.75, "coordination_number": 8, "shape": "square antiprismatic", "bonds_to_the_centre": [{"donor": "H₂O", "B3LYP-D4_lengths_Å": [2.553, 2.557, 2.558, 2.562, 2.57, 2.571, 2.587, 2.587], "ωB97M-V_bond_orders": [0.32, 0.32, 0.32, 0.32, 0.31, 0.31, 0.3, 0.3]}], "ωB97M-V_charges_e": {"Ce": 1.59, "H₂O, on average": 0.18}, "ωB97M-V_spin_on_the_centre": 1.0, "most_positive_proton": {"on": "O", "ωB97M-V_charge_e": 0.432, "B3LYP-D4_bond_length_Å": 0.971}, "ωB97M-V_levels_eV": {"highest filled": -9.406, "lowest empty": 0.148}, "ωB97M-V_dipole_D": 0.64, "ωB97M-V_SMD_solvation_energy_kJ_per_mol": -1853.2, "B3LYP-D4_zero_point_energy_kJ_per_mol": 493.0, "symmetry_number": 8, "searched": {"relaxations by the learned potential": 528, "constitutions ranked by DFT": 22, "forms that DFT began to relax": 13}, "other_forms": [{"form": "[Ce(H₂O)₉]³⁺", "spin": "doublet", "shape": "tricapped trigonal prismatic", "donors": {"H₂O": 9}, "free_energy_above_it_with_no_outer_waters_kJ_per_mol": {"ωB97M-V": -2.5, "PBE0-D3(BJ)": 3.0, "r²SCAN-D4": -5.6, "LC-ωPBE-D3(BJ)": 4.5}}, {"form": "[Ce(H₂O)₇]³⁺", "spin": "doublet", "shape": "capped octahedral", "donors": {"H₂O": 7}, "free_energy_above_it_with_no_outer_waters_kJ_per_mol": {"ωB97M-V": 10.2, "PBE0-D3(BJ)": 6.1, "r²SCAN-D4": 14.4, "LC-ωPBE-D3(BJ)": 4.2}}], "forms_compared_with_outer_waters": {"about": "Each is from its own search, and as DFT left it. ", "forms": [{"form": "[Ce(H₂O)₈]³⁺", "spin": "doublet", "shape": "square antiprismatic", "donors": {"H₂O": 8}}, {"form": "[Ce(H₂O)₉]³⁺", "spin": "doublet", "shape": "capped square antiprismatic", "donors": {"H₂O": 9}}]}, "its_clusters_with_outer_waters": [{"hydrogen_bonds_given_to_the_outer_waters": 15, "hydrogen_bonds_taken_from_them": 6, "ωB97M-V_charge_on_them_e": 0.63, "B3LYP-D4_bonds_to_the_centre_Å": {"H₂O": [2.527, 2.54, 2.597, 2.598, 2.6, 2.601, 2.615, 2.618]}, "ωB97M-V_chemical_potential_less_that_with_no_outer_waters_kJ_per_mol": -4.1}, {"hydrogen_bonds_given_to_the_outer_waters": 15, "hydrogen_bonds_taken_from_them": 2, "ωB97M-V_charge_on_them_e": 0.85, "B3LYP-D4_bonds_to_the_centre_Å": {"H₂O": [2.527, 2.531, 2.538, 2.554, 2.568, 2.568, 2.625, 2.665]}, "ωB97M-V_chemical_potential_less_that_with_no_outer_waters_kJ_per_mol": -20.2}]}, {"species": "C₇H₃NO₄²⁻", "spin": "singlet", "ωB97M-V_most_negative_donor's_charge_e": -0.77, "ωB97M-V_levels_eV": {"highest filled": -9.342, "lowest empty": 0.897}, "ωB97M-V_dipole_D": 13.99, "ωB97M-V_SMD_solvation_energy_kJ_per_mol": -827.9, "B3LYP-D4_zero_point_energy_kJ_per_mol": 243.1, "symmetry_number": 2, "searched": {"relaxations by the learned potential": 220, "constitutions ranked by DFT": 1, "forms that DFT began to relax": 4}, "its_clusters_with_outer_waters": [{"hydrogen_bonds_given_to_the_outer_waters": 0, "hydrogen_bonds_taken_from_them": 9, "ωB97M-V_charge_on_them_e": -0.62, "ωB97M-V_chemical_potential_less_that_with_no_outer_waters_kJ_per_mol": -27.3}, {"hydrogen_bonds_given_to_the_outer_waters": 0, "hydrogen_bonds_taken_from_them": 9, "ωB97M-V_charge_on_them_e": -0.6, "ωB97M-V_chemical_potential_less_that_with_no_outer_waters_kJ_per_mol": -18.4}, {"hydrogen_bonds_given_to_the_outer_waters": 0, "hydrogen_bonds_taken_from_them": 10, "ωB97M-V_charge_on_them_e": -0.66, "ωB97M-V_chemical_potential_less_that_with_no_outer_waters_kJ_per_mol": -28.1}]}, {"species": "[Ce(C₇H₃NO₄)(H₂O)₆]⁺", "spin": "doublet", "spins_tried": ["doublet"], "ωB97M-V_⟨S²⟩": 0.75, "coordination_number": 9, "shape": "capped square antiprismatic", "bonds_to_the_centre": [{"donor": "carboxyl O of C₇H₃NO₄", "B3LYP-D4_lengths_Å": [2.461, 2.476], "ωB97M-V_bond_orders": [0.42, 0.4]}, {"donor": "ring N of C₇H₃NO₄", "B3LYP-D4_lengths_Å": [2.611], "ωB97M-V_bond_orders": [0.33]}, {"donor": "H₂O", "B3LYP-D4_lengths_Å": [2.613, 2.627, 2.637, 2.639, 2.643, 2.651], "ωB97M-V_bond_orders": [0.28, 0.27, 0.27, 0.27, 0.26, 0.26]}], "ωB97M-V_charges_e": {"Ce": 1.39, "C₇H₃NO₄": -1.29, "H₂O, on average": 0.15}, "ωB97M-V_spin_on_the_centre": 1.01, "most_positive_proton": {"on": "O", "ωB97M-V_charge_e": 0.426, "B3LYP-D4_bond_length_Å": 0.97}, "ωB97M-V_levels_eV": {"highest filled": -8.707, "lowest empty": 0.264}, "ωB97M-V_dipole_D": 22.03, "ωB97M-V_SMD_solvation_energy_kJ_per_mol": -530.6, "B3LYP-D4_zero_point_energy_kJ_per_mol": 619.7, "symmetry_number": 2, "searched": {"relaxations by the learned potential": 1056, "constitutions ranked by DFT": 74, "forms that DFT began to relax": 33}, "other_forms": [{"form": "[Ce(C₇H₃NO₄)(H₂O)₅]⁺", "spin": "doublet", "shape": "dodecahedral", "donors": {"ring N of C₇H₃NO₄": 1, "carboxyl O of C₇H₃NO₄": 2, "H₂O": 5}, "free_energy_above_it_with_no_outer_waters_kJ_per_mol": {"ωB97M-V": 3.9, "PBE0-D3(BJ)": -2.7, "r²SCAN-D4": 6.4, "LC-ωPBE-D3(BJ)": -3.2}}, {"form": "[Ce(C₇H₃NO₄)(H₂O)₄]⁺", "spin": "doublet", "shape": "capped trigonal prismatic", "donors": {"ring N of C₇H₃NO₄": 1, "carboxyl O of C₇H₃NO₄": 2, "H₂O": 4}, "free_energy_above_it_with_no_outer_waters_kJ_per_mol": {"ωB97M-V": 13.7, "PBE0-D3(BJ)": 2.7, "r²SCAN-D4": 15.2, "LC-ωPBE-D3(BJ)": 1.6}}], "B3LYP-D4_harmonic_wavenumbers_cm⁻¹": "20i 12 36 43 54 58 62 71 78 85 91 96 106 109 118 120 127 134 140 155 156 162 169 177 188 190 201 203 209 216 230 243 250 260 289 289 291 309 320 362 370 375 381 391 408 411 424 445 493 516 586 672 706 735 777 824 828 883 930 972 1040 1044 1086 1148 1204 1216 1337 1395 1406 1459 1494 1563 1567 1570 1575 1576 1577 1619 1623 1638 1654 3206 3230 3232 3757 3759 3759 3760 3761 3762 3834 3838 3838 3840 3842 3842", "B3LYP-D4_atoms_Å": "Ce 0.000 0.000 0.000; N 2.528 -0.116 0.642; C 3.450 0.270 -0.245; C 2.907 0.717 -1.594; O 1.636 0.677 -1.709; O 3.702 1.083 -2.477; C 4.812 0.265 0.068; C 5.200 -0.155 1.343; C 4.226 -0.556 2.259; C 2.886 -0.521 1.864; C 1.738 -0.922 2.778; O 0.573 -0.808 2.270; O 1.989 -1.323 3.928; H 5.543 0.588 -0.672; H 6.256 -0.168 1.621; H 4.490 -0.887 3.263; O -1.295 -0.737 -2.175; O 0.865 2.230 1.115; O -1.900 0.956 1.569; O 1.038 -2.290 -0.713; O -1.624 -2.019 0.562; O -1.103 2.092 -1.143; H -2.786 0.628 1.344; H -1.524 -2.284 1.490; H -0.798 2.231 -2.054; H 1.812 -2.233 -1.294; H -1.965 -0.111 -2.492; H 0.152 2.855 1.321; H 0.432 -2.908 -1.152; H -1.743 -1.597 -2.142; H -1.757 0.666 2.484; H -2.071 2.097 -1.198; H 1.357 2.124 1.944; H -2.565 -1.805 0.463", "its_clusters_with_outer_waters": [{"hydrogen_bonds_given_to_the_outer_waters": 11, "hydrogen_bonds_taken_from_them": 7, "ωB97M-V_charge_on_them_e": 0.16, "B3LYP-D4_bonds_to_the_centre_Å": {"carboxyl O of C₇H₃NO₄": [2.491, 2.516], "ring N of C₇H₃NO₄": [2.67], "H₂O": [2.523, 2.607, 2.628, 2.659, 2.66, 2.729]}, "ωB97M-V_chemical_potential_less_that_with_no_outer_waters_kJ_per_mol": -21.3}], "the_first_cluster's_B3LYP-D4_atoms_Å": "Ce 0.000 0.000 0.000; N 2.564 -0.403 0.628; C 3.524 0.143 -0.122; C 3.035 0.979 -1.286; O 1.769 0.995 -1.444; O 3.858 1.587 -1.998; C 4.880 -0.057 0.154; C 5.225 -0.860 1.243; C 4.213 -1.430 2.018; C 2.883 -1.169 1.673; C 1.709 -1.727 2.447; O 0.555 -1.391 2.022; O 1.921 -2.463 3.433; H 5.639 0.407 -0.476; H 6.274 -1.040 1.486; H 4.440 -2.064 2.875; O -1.390 -0.086 -2.203; O 0.994 1.809 1.626; O -1.888 0.868 1.658; O 0.942 -1.982 -1.246; O -1.865 -1.890 0.162; O -0.954 2.411 -0.850; H -2.744 0.579 1.263; H -1.784 -2.587 0.857; H -0.475 2.712 -1.650; H 0.747 -2.092 -2.208; H -2.203 0.460 -2.164; H 0.370 2.562 1.742; H 0.812 -2.864 -0.817; H -1.691 -0.990 -2.427; H -1.800 0.335 2.489; H -0.881 3.108 -0.172; H 1.837 2.200 1.352; H -2.724 -1.435 0.297; O -2.089 -2.805 -2.426; H -3.021 -2.971 -2.631; H -2.053 -2.643 -1.452; O -1.421 -0.784 3.774; H -2.094 -1.481 3.811; H -0.694 -1.163 3.221; O 3.024 3.635 -3.669; H 3.338 2.884 -3.108; H 3.450 3.499 -4.529; O 0.511 2.417 -3.301; H 1.011 1.856 -2.651; H 1.213 3.029 -3.609; O -1.465 -3.995 1.837; H -2.142 -4.688 1.860; H -1.074 -3.959 2.752; O 0.641 -4.344 0.074; H -0.131 -4.282 0.687; H 0.446 -5.099 -0.501; O -0.244 -3.884 4.245; H 0.543 -3.328 4.002; H -0.739 -3.350 4.883; O -1.166 3.480 1.722; H -1.465 4.071 2.429; H -1.635 2.619 1.847; O -4.046 -0.150 0.301; H -4.948 -0.152 0.656; H -4.030 0.513 -0.430; O -3.457 1.681 -1.621; H -3.936 2.282 -2.210; H -2.654 2.164 -1.307; O 0.352 0.267 -5.081; H -0.409 0.407 -5.665; H 0.361 1.055 -4.485; O 0.301 -2.269 -3.899; H -0.614 -2.485 -3.634; H 0.260 -1.365 -4.293"}], "notes_on_the_results": {"doubts": ["C₇H₃NO₄²⁻: In a cluster with outer waters: It has an imaginary wavenumber of 101i cm⁻¹, which was counted as real, so it may not be a minimum."]}, "run_times": ["a search by a learned potential (OrbMol-v2, with a cheap continuum), with single points by B3LYP-D4 in C-PCM water in PySCF, 2 runs (3 to 31 atoms): 18 to 640 s each on 8 vCPUs (AMD EPYC).", "relaxation of the likeliest forms by B3LYP-D4 in C-PCM water, in PySCF, 5 runs (28 to 34 atoms): 551 to 5,981 s each on 16 vCPUs (AMD EPYC, Intel Xeon).", "a search by a learned potential (OrbMol-v2, with a cheap continuum), with single points and forces by B3LYP-D4 in C-PCM water in PySCF (31 atoms): 680 s on 8 vCPUs (AMD EPYC).", "a search by a learned potential (OrbMol-v2, with a cheap continuum and a closed-shell stand-in for the centre), with single points by B3LYP-D4 in C-PCM water in PySCF (28 atoms): 506 s on 8 vCPUs (AMD EPYC).", "a search by a learned potential (OrbMol-v2, with a cheap continuum and a closed-shell stand-in for the centre), with single points and forces by B3LYP-D4 in C-PCM water in PySCF (28 atoms): 740 s on 8 vCPUs (AMD EPYC).", "relaxation of the likeliest forms by B3LYP-D4 in C-PCM water, in PySCF, 2 runs (15 to 19 atoms): 333 to 372 s each on 8 vCPUs (AMD EPYC).", "relaxation of the likeliest forms by B3LYP-D4 in C-PCM water, in PySCF (3 atoms): 17 s on 4 vCPUs (AMD EPYC).", "vibrations by B3LYP-D4 in C-PCM water, in PySCF (3 atoms): 5 s on 4 vCPUs (AMD EPYC).", "def2-TZVPD single points in PySCF, in four functionals in SMD water, and in ωB97M-V also in C-PCM and a vacuum, 6 runs (3 to 25 atoms): 11 to 1,155 s each on 4 vCPUs (AMD EPYC, Intel Xeon).", "def2-TZVPD single points in PySCF, in four functionals in SMD water, and in ωB97M-V also in C-PCM and a vacuum, 7 runs (25 to 28 atoms): 748 to 2,629 s each on 8 vCPUs (AMD EPYC, Intel Xeon).", "vibrations by B3LYP-D4 in C-PCM water, in PySCF, 7 runs (28 to 34 atoms): 1,016 to 2,067 s each on 32 vCPUs (AMD EPYC, Intel Xeon).", "vibrations by B3LYP-D4 in C-PCM water, in PySCF, 3 runs (15 to 25 atoms): 166 to 1,107 s each on 16 vCPUs (AMD EPYC).", "a search of outer waters by a learned potential (OrbMol-v2, with a cheap continuum), 8 runs (51 to 70 atoms): 582 to 2,519 s each on 32 vCPUs (AMD EPYC, Intel Xeon).", "relaxation with outer waters by B3LYP-D4 in C-PCM water, in PySCF, 10 runs (61 to 70 atoms): 1,302 to 7,929 s each on 32 vCPUs (AMD EPYC, Intel Xeon).", "a search of outer waters by a learned potential (OrbMol-v2, with a cheap continuum), with a closed-shell stand-in for the centre, 5 runs (61 to 70 atoms): 1,698 to 2,988 s each on 32 vCPUs (AMD EPYC).", "def2-TZVPD single points in PySCF, in three functionals in SMD water, 7 runs (51 to 64 atoms): 611 to 1,954 s each on 32 vCPUs (AMD EPYC, Intel Xeon).", "vibrations with outer waters by B3LYP-D4 in C-PCM water, in PySCF, 26 runs (51 to 70 atoms): 1,561 to 7,639 s each on 32 vCPUs (AMD EPYC, Intel Xeon).", "a search by a learned potential (OrbMol-v2, with a cheap continuum), with single points by B3LYP-D4 in C-PCM water in PySCF, 3 runs (15 to 40 atoms): 181 to 1,677 s each on 16 vCPUs (AMD EPYC).", "relaxation with outer waters by B3LYP-D4 in C-PCM water, in PySCF, 3 runs (51 atoms): 709 to 1,567 s each on 16 vCPUs (AMD EPYC).", "a search by a learned potential (OrbMol-v2, with a cheap continuum), with single points and forces by B3LYP-D4 in C-PCM water in PySCF (40 atoms): 5,187 s on 16 vCPUs (AMD EPYC).", "relaxation of the likeliest forms by B3LYP-D4 in C-PCM water, in PySCF, 3 runs (37 to 40 atoms): 1,398 to 4,024 s each on 32 vCPUs (AMD EPYC, Intel Xeon).", "a search by a learned potential (OrbMol-v2, with a cheap continuum and a closed-shell stand-in for the centre), with single points by B3LYP-D4 in C-PCM water in PySCF (40 atoms): 2,794 s on 16 vCPUs (Intel Xeon).", "a search by a learned potential (OrbMol-v2, with a cheap continuum and a closed-shell stand-in for the centre), with single points and forces by B3LYP-D4 in C-PCM water in PySCF (40 atoms): 4,262 s on 16 vCPUs (AMD EPYC).", "def2-TZVPD single points in PySCF, in four functionals in SMD water, and in ωB97M-V also in C-PCM and a vacuum, 4 runs (31 to 37 atoms): 1,252 to 1,938 s each on 16 vCPUs (AMD EPYC, Intel Xeon).", "def2-TZVPD single points in PySCF, in three functionals in SMD water (70 atoms): 1,816 s on 60 vCPUs (Intel Xeon)."]}